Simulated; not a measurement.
{"formula": "C10H9N3O4", "space_group": "P-1", "property": "spin–orbit splittings at the band edges", "method": {"name": "r²SCAN with spin–orbit coupling", "program": "dft", "known_error": "In our tests on 11 semiconductors with no atom heavier than tellurium, r²SCAN's split-off energies were typically 5% under the measured ones (in Carrier and Wei, arXiv:cond-mat/0403409), while its gaps are usually too narrow, and its spin splittings have had only one test against measurement (Sakano et al., arXiv:1205.3005)."}, "notes": ["The bands, and so the gap, were made self-consistent with spin–orbit coupling, with no atom moved.", "The crystal has an inversion, which with time reversal keeps every level twofold, so no band's spins are split.", "Coordinates of k are in the reciprocal axes of the conventional cell.", "The remaining notes are on the crystal's structure and ground state.", "In a crystal of molecules, the gap in r²SCAN+rVV10 was typically 35 to 45% narrower than by G₀W₀ in our tests."], "values": {"r²SCAN_gap_without_the_coupling_eV": 2.39, "r²SCAN_gap_with_the_coupling_eV": 2.39, "valence_top_at": "zone-boundary point k = (0, 0.5, 0.5)", "conduction_bottom_at": "Γ", "valence_spin_splitting_meV": 0, "valence_spin_splitting_coefficient_α_eV_Å": 0, "conduction_spin_splitting_meV": 0, "conduction_spin_splitting_coefficient_α_eV_Å": 0}, "structure": {"cell": {"a": 7.638, "b": 7.843, "c": 8.843, "alpha": 71.05, "beta": 89.16, "gamma": 73.31}, "sites": [["C", "2i", 0.0068, 0.2241, 0.4608], ["C", "2i", 0.0313, 0.1038, 0.7588], ["C", "2i", 0.054, 0.7579, 0.3946], ["C", "2i", 0.0758, 0.6388, 0.6834], ["C", "2i", 0.2012, 0.5961, 0.3975], ["C", "2i", 0.2723, 0.5616, 0.2582], ["C", "2i", 0.2776, 0.4581, 0.5485], ["C", "2i", 0.4107, 0.3994, 0.2712], ["C", "2i", 0.4179, 0.2919, 0.5604], ["C", "2i", 0.4823, 0.2631, 0.4222], ["H", "2i", 0.0469, 0.9151, 0.1366], ["H", "2i", 0.0347, 0.6486, 0.799], ["H", "2i", 0.1178, 0.1037, 0.4578], ["H", "2i", 0.2166, 0.6623, 0.1409], ["H", "2i", 0.2715, 0.387, 0.7953], ["H", "2i", 0.3974, 0.8631, 0.9343], ["H", "2i", 0.4112, 0.8654, 0.5721], ["H", "2i", 0.4646, 0.3753, 0.1635], ["H", "2i", 0.4718, 0.1882, 0.6772], ["O", "2i", 0.0942, 0.2755, 0.0078], ["O", "2i", 0.2615, 0.8963, 0.9252], ["O", "2i", 0.2967, 0.0793, 0.203], ["O", "2i", 0.3841, 0.2307, 0.9766], ["N", "2i", 0.2027, 0.0136, 0.7708], ["N", "2i", 0.2113, 0.4874, 0.685], ["N", "2i", 0.2557, 0.1931, 0.0651]], "relaxed_in": "r²SCAN+rVV10", "starting_structure": "a measured one from the Crystallography Open Database"}, "ground_state": {"method": "r²SCAN+rVV10", "program": "dft", "energy_above_hull_meV_per_atom": 417, "magnetic_order": "none"}, "notes_on_the_results": {"notes": ["Without the coupling, neither edge is a threefold level that lies clear of the other bands, so no split-off energy is given.", "The remaining notes are on the crystal's structure and ground state.", "Its volume ends 7% smaller than in the measured structure from which it began. The calculation leaves out thermal and zero-point expansion."]}, "run_times": {"this_property": ["r²SCAN single point, 2 runs (52 atoms): 12 s (3×3×3 k-mesh) and 40 s (100 k-points) on 16 vCPUs (Intel Xeon).", "r²SCAN single point with band energies, 2 runs (52 atoms, 3×3×3 k-mesh): 16 s (bands at 44 k-points) and 17 s (bands at 107 k-points) on 16 vCPUs (Intel Xeon).", "r²SCAN+SOC single point with band energies (52 atoms, 3×3×3 k-mesh, with a search for the band edges over many further k-points): 33 s on 16 vCPUs (Intel Xeon).", "Together these used 31 vCPU-minutes."]}}